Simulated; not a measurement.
{"material": "amorphous MgSiO₃ on monolayer WSe₂", "family": "amorphous insulators on monolayer channels", "design": {"channel": "WSe2", "host": "Mg", "guest": "Si", "share": 0.5, "nitrogen": 0}, "what": "one periodic stack of amorphous MgSiO₃ and monolayer WSe₂, with two interfaces", "formula": "Mg29W12H8O91Se24Si29", "method": "A stack is periodic, with one perfect trigonal prismatic sheet of 12 formula units between the two faces of a film of the insulator. The film was melted and quenched alone by the learned potential PET-MAD, with every mass set to 25 u, and four hydrogens on each face, which extra anions balance (two H₂O in an oxide). Restraints kept it within 21 Å, the anions apart, and each hydrogen on an anion near its face. That potential, with D3's dispersion, laid the sheet on the film and set the stack's height. Then r²SCAN+rVV10 relaxed its atoms for up to about eight steps at Γ, and r²SCAN at one other k-point lined up the sheet and the film's middle by the potentials at their atoms. The insulator's edges are medians over 6 cells of the glass alone, which PET-MAD quenched and r²SCAN relaxed. They are from PBE0 with 1/ε∞ of exact exchange, in one snapshot of PET-MAD's zero-point and 300 K vibrations. The sheet is cut from the 2H crystal, as r²SCAN+rVV10 relaxes that. Its edges are the free sheet's in HSE06, each moved as spin–orbit coupling moves r²SCAN's. The code is our DFT code, but for the crystal, the spin–orbit shifts and the glass's ε∞, which are VASP's.", "check_against_measurements": {"summary": "This method failed its check, against 20 barriers for holes by photoemission on MoS₂ and WS₂ of one or more layers. A change of insulator was 1.31 eV off (root mean square), where 0.5 was allowed and predicting no change gives 1.28. The values were 1.0 eV off, and the worst, one each of TiO₂ and ZnO, 2.5 eV. Three changes of channel on silica were 0.95 eV off, against 0.57. Six conduction edges by internal photoemission were from 0.4 eV too low to 1.4 eV too high. These figures are from before hydrogen was tethered to the anions in the melt. The channel's gap, which the barrier for electrons subtracts, is unchecked, as are the density, the permittivity and the bonds.", "properties": {}}, "caveats": ["The barriers rest on the dipoles of the film's faces, which the potential and the assumed amount of hydrogen set, and the standard errors leave that out. The potential feels no long-range field, and nothing keeps a film unpolarised. So a stack's barriers are for the film's middle, between faces whose own can differ by 2 eV. An insulator that is grown on a sheet may meet it quite differently, and its screening of the sheet's gap isn't included.", "A stack has a gap if r²SCAN gives it over 0.3 eV at its one k-point. The others are averaged in, and the mean is unsound if they are the majority.", "By our own rule, a cell is partly crystallised if its cations' strongest Bragg peak is over half a perfect crystal's. Glassy ones have 0.15 to 0.4 of it, and some lie between.", "The hybrid's gaps of these glasses can miss those of real films by about 2 eV either way. Silica's is 9.9 eV against a measured 8.9 (Afanas'ev and Stesmans, 2000).", "The quick quench leaves defects in some films, such as molecules of water, or silicon with under four anions."], "against_photoemission": "This very pair wasn't compared. In the check's SiO₂ on multilayer WSe₂, the insulator's conduction edge over the channel's valence edge is 0.41 eV below one group's measured value. This design may miss by another amount.", "this_stack": {"electron_barrier_ev": 2.116, "hole_barrier_ev": 3.982, "r2scan_gap_at_one_k_point_ev": 2.286}, "mean_of_all_stacks": {"electron_barrier_ev": 2.316, "hole_barrier_ev": 3.781, "percent_with_a_gap": 100.0}, "partly_crystallised": false, "strongest_bragg_peak_of_the_cations": 0.172, "closest_pair_across_without_hydrogen": {"atoms": "Se–O", "angstrom": 3.11}, "hydrogens_on_no_anion": 0, "oxygens_with_two_or_more_hydrogens": 1, "silicons_with_under_four_anions": 0, "quench_ps": 14.4, "structure_from_learned_potential": {"lattice_angstrom": [[11.424, 0.0, 0.0], [-5.712, 9.894, 0.0], [0.0, 0.0, 27.212]], "sites_fractional": [["W", 0.1832, 0.679, 0.0547], ["Se", 0.8495, 0.3459, 0.9932], ["Se", 0.8472, 0.345, 0.1155], ["W", 0.3487, 0.012, 0.0538], ["Se", 0.0166, 0.6785, 0.9942], ["Se", 0.015, 0.6789, 0.1155], ["W", 0.1831, 0.1802, 0.0543], ["Se", 0.8491, 0.8468, 0.9938], ["Se", 0.8485, 0.846, 0.1151], ["W", 0.3489, 0.5124, 0.0541], ["Se", 0.0164, 0.1816, 0.9941], ["Se", 0.0158, 0.1795, 0.1156], ["W", 0.5156, 0.8463, 0.0537], ["Se", 0.1817, 0.5121, 0.9934], ["Se", 0.1831, 0.5128, 0.1158], ["W", 0.5142, 0.3448, 0.0542], ["Se", 0.1813, 0.0124, 0.9929], ["Se", 0.1827, 0.0128, 0.1151], ["W", 0.6817, 0.6792, 0.054], ["Se", 0.3488, 0.3458, 0.993], ["Se", 0.3491, 0.3467, 0.1156], ["W", 0.8487, 0.0136, 0.0543], ["Se", 0.5151, 0.679, 0.9926], ["Se", 0.516, 0.6801, 0.1146], ["W", 0.6817, 0.1788, 0.0539], ["Se", 0.3481, 0.8449, 0.9928], ["Se", 0.3498, 0.8465, 0.1152], ["W", 0.8482, 0.5114, 0.0545], ["Se", 0.5151, 0.179, 0.9927], ["Se", 0.5148, 0.1785, 0.1151], ["W", 0.0158, 0.846, 0.0545], ["Se", 0.6812, 0.5114, 0.9934], ["Se", 0.681, 0.5122, 0.1152], ["W", 0.0155, 0.3469, 0.0549], ["Se", 0.683, 0.013, 0.9925], ["Se", 0.6815, 0.0124, 0.1151], ["Si", 0.666, 0.2725, 0.638], ["O", 0.3377, 0.5488, 0.5787], ["Si", 0.2842, 0.1165, 0.3869], ["O", 0.9444, 0.7856, 0.4296], ["Si", 0.3788, 0.7063, 0.5765], ["Si", 1.0, 0.8196, 0.5273], ["Mg", 0.0321, 0.7144, 0.735], ["O", 0.4173, 0.3934, 0.2668], ["O", 0.9542, 0.0463, 0.8945], ["Si", 0.993, 0.1367, 0.7627], ["O", 0.7531, 0.4205, 0.3167], ["Mg", 0.4837, 0.3306, 0.4354], ["O", 0.99, 0.7824, 0.6755], ["O", 0.992, 0.6059, 0.3844], ["Si", 0.3917, 0.7857, 0.6834], ["Si", 0.7086, 0.3715, 0.8294], ["Mg", 0.546, 0.0644, 0.8266], ["O", 0.0214, 0.6403, 0.2687], ["Si", 0.8819, 0.6287, 0.4136], ["O", 0.5697, 0.5545, 0.6629], ["O", 0.5786, 0.3352, 0.6653], ["O", 0.3863, 0.8041, 0.3636], ["Si", 0.3709, 0.3411, 0.3232], ["O", 0.8666, 0.6896, 0.8937], ["O", 0.8065, 0.5994, 0.6158], ["O", 0.8407, 0.7406, 0.5242], ["Si", 0.9996, 0.928, 0.4004], ["O", 0.3025, 0.4972, 0.8028], ["O", 0.6508, 0.9407, 0.3855], ["O", 0.5174, 0.4009, 0.3536], ["O", 0.673, 0.6057, 0.2927], ["O", 0.5866, 0.5428, 0.5656], ["Mg", 0.3975, 0.9411, 0.4157], ["O", 0.1245, 0.5156, 0.3283], ["O", 0.8636, 0.4296, 0.8453], ["O", 0.7188, 0.0794, 0.8337], ["O", 0.3235, 0.6309, 0.7114], ["Mg", 0.9083, 0.9074, 0.6626], ["Si", 0.3812, 0.6301, 0.7679], ["O", 0.5515, 0.3207, 0.4995], ["Si", 0.5285, 0.6556, 0.4469], ["O", 0.8269, 0.3651, 0.6422], ["Mg", 0.8068, 0.9827, 0.8478], ["O", 0.1753, 0.8963, 0.7617], ["O", 0.8446, 0.0362, 0.6396], ["Mg", 0.6948, 0.5529, 0.5058], ["O", 0.3268, 0.8778, 0.6956], ["O", 0.1371, 0.5485, 0.4942], ["Mg", 0.6882, 0.6406, 0.8683], ["Si", 0.8565, 0.8263, 0.7808], ["O", 0.0286, 0.2359, 0.8093], ["O", 0.3794, 0.9199, 0.8587], ["O", 0.8927, 0.9138, 0.3577], ["O", 0.5305, 0.8231, 0.5709], ["O", 0.2835, 0.2163, 0.4294], ["O", 0.666, 0.4858, 0.8271], ["O", 0.3054, 0.7664, 0.5396], ["Si", 0.9839, 0.4698, 0.6576], ["O", 0.2906, 0.1814, 0.3317], ["O", 0.2258, 0.1024, 0.8559], ["Mg", 0.5155, 0.9752, 0.5366], ["Mg", 0.8511, 0.2477, 0.8016], ["O", 0.1817, 0.4754, 0.4127], ["Si", 0.6757, 0.6194, 0.6123], ["O", 0.1044, 0.9774, 0.5148], ["O", 0.0532, 0.7091, 0.5106], ["O", 0.3238, 0.7148, 0.6314], ["O", 0.5896, 0.2429, 0.8648], ["O", 0.7165, 0.0599, 0.5457], ["Mg", 0.2209, 0.049, 0.5744], ["Si", 0.4848, 0.2242, 0.5465], ["O", 0.1514, 0.9654, 0.3825], ["Si", 0.5252, 0.8046, 0.3564], ["O", 0.8057, 0.8278, 0.7252], ["O", 0.1465, 0.7277, 0.8421], ["O", 0.7491, 0.7974, 0.8251], ["O", 0.3711, 0.7529, 0.7933], ["O", 0.5287, 0.9607, 0.4652], ["O", 0.0303, 0.5995, 0.6183], ["O", 0.0433, 0.829, 0.5871], ["Si", 0.2133, 0.1728, 0.68], ["O", 0.3161, 0.6481, 0.8803], ["Mg", 0.563, 0.231, 0.7311], ["Si", 0.2303, 0.4876, 0.4696], ["O", 0.2428, 0.7792, 0.4435], ["O", 0.4376, 0.0671, 0.7658], ["Mg", 0.7211, 0.9205, 0.5871], ["Mg", 0.9501, 0.6284, 0.8442], ["O", 0.2316, 0.3786, 0.8911], ["Mg", 0.1273, 0.1555, 0.4838], ["O", 0.3297, 0.3373, 0.6685], ["Mg", 0.5089, 0.486, 0.7975], ["Mg", 0.9348, 0.4854, 0.4981], ["Si", 0.6751, 0.4965, 0.3304], ["O", 0.0068, 0.2594, 0.358], ["O", 0.1154, 0.1705, 0.7232], ["O", 0.5831, 0.7873, 0.3051], ["O", 0.0659, 0.3884, 0.6431], ["O", 0.7561, 0.6057, 0.3766], ["O", 0.1242, 0.108, 0.6308], ["O", 0.3865, 0.561, 0.2179], ["Si", 0.9699, 0.7007, 0.6255], ["Si", 0.6539, 0.9477, 0.4471], ["O", 0.6235, 0.1454, 0.6739], ["Si", 0.3318, 0.5156, 0.865], ["Si", 0.4909, 0.401, 0.6859], ["O", 0.402, 0.0588, 0.5456], ["Si", 0.1943, 0.7148, 0.4962], ["O", 0.2827, 0.4079, 0.3407], ["O", 0.8186, 0.5285, 0.4598], ["O", 0.8016, 0.0808, 0.4563], ["O", 0.6159, 0.2584, 0.5822], ["Mg", 0.2153, 0.9346, 0.8325], ["O", 0.3833, 0.6205, 0.4709], ["Mg", 0.6279, 0.7344, 0.6991], ["O", 0.4895, 0.5536, 0.8652], ["Si", 0.3017, 0.7594, 0.8465], ["O", 0.5514, 0.5323, 0.4591], ["O", 0.007, 0.0494, 0.4318], ["Mg", 0.7263, 0.0529, 0.6885], ["O", 0.9613, 0.9922, 0.789], ["O", 0.3634, 0.2503, 0.567], ["O", 0.8653, 0.1391, 0.7387], ["Si", 0.3088, 0.9842, 0.7307], ["Mg", 0.3926, 0.4287, 0.544], ["O", 0.4195, 0.1115, 0.398], ["O", 0.0061, 0.5379, 0.7106], ["Mg", 0.9429, 0.4938, 0.3241], ["O", 0.9783, 0.1525, 0.5361], ["Si", 0.1412, 0.4003, 0.3571], ["Mg", 0.9997, 0.1909, 0.6095], ["O", 0.9189, 0.7271, 0.7876], ["O", 0.6421, 0.806, 0.4665], ["Mg", 0.8964, 0.0888, 0.3874], ["O", 0.2974, 0.096, 0.6941], ["O", 0.6963, 0.2847, 0.7806], ["O", 0.5531, 0.8572, 0.6882], ["Mg", 0.7283, 0.7543, 0.341], ["O", 0.8758, 0.3067, 0.5072], ["Mg", 0.1187, 0.1995, 0.8651], ["O", 0.53, 0.6794, 0.3872], ["O", 0.7269, 0.775, 0.6257], ["O", 0.4896, 0.3695, 0.7428], ["Mg", 0.2604, 0.5025, 0.6479], ["O", 0.2312, 0.365, 0.4964], ["Mg", 0.1908, 0.6595, 0.3834], ["Mg", 0.5241, 0.6208, 0.2646], ["O", 0.5231, 0.6387, 0.7571], ["Si", 0.8488, 0.1588, 0.5134], ["H", 0.1171, 0.6729, 0.2661], ["H", 0.339, 0.601, 0.2031], ["H", 0.0098, 0.7182, 0.2687], ["H", 0.3578, 0.4104, 0.245], ["H", 0.971, 0.9763, 0.9057], ["H", 0.5958, 0.2501, 0.9001], ["H", 0.3145, 0.1576, 0.8697], ["H", 0.8838, 0.6746, 0.9269]]}, "structure_after_r2scan": {"lattice_angstrom": [[11.424, 0.0, 0.0], [-5.712, 9.894, 0.0], [0.0, 0.0, 27.212]], "sites_fractional": [["W", 0.1998, 0.6925, 0.0584], ["Se", 0.8656, 0.3594, 0.9968], ["Se", 0.8647, 0.3587, 0.12], ["W", 0.3647, 0.0248, 0.0582], ["Se", 0.0329, 0.6922, 0.9976], ["Se", 0.0322, 0.6922, 0.1197], ["W", 0.1992, 0.1931, 0.0585], ["Se", 0.8651, 0.8598, 0.9976], ["Se", 0.865, 0.8593, 0.1199], ["W", 0.3653, 0.5252, 0.0582], ["Se", 0.0327, 0.1941, 0.9974], ["Se", 0.0324, 0.193, 0.12], ["W", 0.5324, 0.8596, 0.0579], ["Se", 0.1985, 0.5254, 0.9969], ["Se", 0.1991, 0.5259, 0.1196], ["W", 0.5306, 0.3583, 0.0588], ["Se", 0.1981, 0.0257, 0.9969], ["Se", 0.199, 0.0259, 0.1198], ["W", 0.6984, 0.6923, 0.0585], ["Se", 0.3653, 0.3587, 0.9967], ["Se", 0.365, 0.3594, 0.1202], ["W", 0.8657, 0.0267, 0.0585], ["Se", 0.5321, 0.6923, 0.9966], ["Se", 0.532, 0.6928, 0.1194], ["W", 0.699, 0.1924, 0.0582], ["Se", 0.3653, 0.8586, 0.9965], ["Se", 0.3661, 0.8592, 0.1197], ["W", 0.8646, 0.5249, 0.0586], ["Se", 0.5316, 0.1923, 0.9971], ["Se", 0.5315, 0.1914, 0.1196], ["W", 0.032, 0.8594, 0.0586], ["Se", 0.6967, 0.524, 0.9975], ["Se", 0.6979, 0.5254, 0.12], ["W", 0.032, 0.3597, 0.0586], ["Se", 0.6997, 0.0263, 0.9965], ["Se", 0.6985, 0.0258, 0.1196], ["Si", 0.662, 0.2696, 0.6376], ["O", 0.3334, 0.5462, 0.5788], ["Si", 0.2851, 0.1161, 0.3868], ["O", 0.9427, 0.7834, 0.4278], ["Si", 0.3746, 0.7038, 0.5761], ["Si", 0.9971, 0.8159, 0.5263], ["Mg", 0.0277, 0.7131, 0.7349], ["O", 0.4135, 0.3829, 0.2647], ["O", 0.9486, 0.0502, 0.8957], ["Si", 0.9917, 0.1369, 0.7628], ["O", 0.75, 0.4187, 0.3151], ["Mg", 0.4842, 0.3285, 0.4348], ["O", 0.9861, 0.7804, 0.6748], ["O", 0.9882, 0.6022, 0.382], ["Si", 0.3888, 0.7853, 0.6832], ["Si", 0.708, 0.3736, 0.8289], ["Mg", 0.543, 0.064, 0.8268], ["O", 0.9949, 0.5956, 0.258], ["Si", 0.879, 0.6269, 0.411], ["O", 0.5662, 0.5527, 0.6621], ["O", 0.5753, 0.3341, 0.6643], ["O", 0.3859, 0.8048, 0.3618], ["Si", 0.3696, 0.3378, 0.3213], ["O", 0.8619, 0.6874, 0.8953], ["O", 0.8025, 0.5961, 0.615], ["O", 0.8378, 0.7378, 0.523], ["Si", 0.0002, 0.9268, 0.3992], ["O", 0.2975, 0.4986, 0.8034], ["O", 0.6506, 0.936, 0.3844], ["O", 0.516, 0.4009, 0.3519], ["O", 0.6689, 0.6028, 0.2897], ["O", 0.5832, 0.541, 0.5646], ["Mg", 0.3948, 0.9386, 0.4147], ["O", 0.123, 0.5127, 0.3274], ["O", 0.8621, 0.431, 0.8457], ["O", 0.716, 0.0799, 0.8325], ["O", 0.319, 0.6313, 0.7118], ["Mg", 0.9049, 0.9059, 0.6628], ["Si", 0.3775, 0.6308, 0.7683], ["O", 0.5491, 0.3184, 0.4995], ["Si", 0.5239, 0.651, 0.4454], ["O", 0.8231, 0.3622, 0.6409], ["Mg", 0.8033, 0.9835, 0.848], ["O", 0.1732, 0.8959, 0.7612], ["O", 0.8406, 0.0341, 0.639], ["Mg", 0.6915, 0.5513, 0.5044], ["O", 0.3256, 0.8794, 0.6947], ["O", 0.1327, 0.5438, 0.4923], ["Mg", 0.6855, 0.6408, 0.8685], ["Si", 0.8534, 0.8263, 0.7812], ["O", 0.0272, 0.2364, 0.8092], ["O", 0.3768, 0.9215, 0.8591], ["O", 0.8959, 0.9145, 0.3556], ["O", 0.5265, 0.82, 0.5699], ["O", 0.2835, 0.2161, 0.4289], ["O", 0.6642, 0.4872, 0.8266], ["O", 0.2994, 0.7609, 0.5388], ["Si", 0.9794, 0.4672, 0.6572], ["O", 0.2904, 0.1788, 0.3315], ["O", 0.2194, 0.1011, 0.8567], ["Mg", 0.5134, 0.9725, 0.5351], ["Mg", 0.8497, 0.2486, 0.8012], ["O", 0.1813, 0.4713, 0.4115], ["Si", 0.6722, 0.6171, 0.6115], ["O", 0.1023, 0.9737, 0.5139], ["O", 0.0494, 0.7052, 0.5088], ["O", 0.3215, 0.7145, 0.631], ["O", 0.5888, 0.2442, 0.8636], ["O", 0.7139, 0.0569, 0.5445], ["Mg", 0.217, 0.0436, 0.5741], ["Si", 0.4807, 0.22, 0.5459], ["O", 0.1532, 0.9642, 0.3831], ["Si", 0.5232, 0.8016, 0.3553], ["O", 0.8021, 0.8263, 0.7254], ["O", 0.1444, 0.7283, 0.8424], ["O", 0.746, 0.7977, 0.8254], ["O", 0.3693, 0.7548, 0.7935], ["O", 0.5268, 0.9565, 0.4636], ["O", 0.0271, 0.597, 0.6181], ["O", 0.0401, 0.8248, 0.5861], ["Si", 0.2105, 0.1712, 0.6797], ["O", 0.3162, 0.6514, 0.8808], ["Mg", 0.5615, 0.2317, 0.7311], ["Si", 0.2278, 0.484, 0.4686], ["O", 0.2403, 0.7748, 0.442], ["O", 0.4358, 0.0677, 0.7656], ["Mg", 0.7169, 0.9178, 0.5868], ["Mg", 0.9483, 0.6296, 0.8458], ["O", 0.2294, 0.3811, 0.8922], ["Mg", 0.1257, 0.153, 0.4833], ["O", 0.3263, 0.3351, 0.6677], ["Mg", 0.5056, 0.4853, 0.7973], ["Mg", 0.9304, 0.4808, 0.4945], ["Si", 0.6722, 0.4955, 0.3283], ["O", 0.0055, 0.2563, 0.3571], ["O", 0.1146, 0.1703, 0.7234], ["O", 0.5833, 0.7857, 0.3041], ["O", 0.0624, 0.3869, 0.6429], ["O", 0.7553, 0.6074, 0.3735], ["O", 0.1201, 0.1043, 0.6309], ["O", 0.3685, 0.5479, 0.2228], ["Si", 0.966, 0.6976, 0.625], ["Si", 0.6521, 0.9428, 0.446], ["O", 0.6208, 0.1443, 0.6743], ["Si", 0.3296, 0.5175, 0.8655], ["Si", 0.4873, 0.3992, 0.685], ["O", 0.3982, 0.0546, 0.5437], ["Si", 0.1903, 0.7101, 0.4947], ["O", 0.281, 0.4047, 0.3385], ["O", 0.8136, 0.5255, 0.457], ["O", 0.7997, 0.0751, 0.4554], ["O", 0.6101, 0.2516, 0.5821], ["Mg", 0.2113, 0.9348, 0.8323], ["O", 0.3805, 0.6171, 0.4708], ["Mg", 0.6244, 0.7325, 0.6989], ["O", 0.487, 0.5546, 0.8649], ["Si", 0.2999, 0.7611, 0.847], ["O", 0.5493, 0.5289, 0.457], ["O", 0.0066, 0.0476, 0.4308], ["Mg", 0.7239, 0.0517, 0.6888], ["O", 0.9583, 0.9922, 0.7891], ["O", 0.3594, 0.2461, 0.5666], ["O", 0.8648, 0.1395, 0.7382], ["Si", 0.3072, 0.9841, 0.7305], ["Mg", 0.3883, 0.4256, 0.5445], ["O", 0.421, 0.1122, 0.3981], ["O", 0.0003, 0.5351, 0.7103], ["Mg", 0.9394, 0.4864, 0.3221], ["O", 0.9757, 0.1503, 0.5354], ["Si", 0.1403, 0.3973, 0.3558], ["Mg", 0.9953, 0.189, 0.6092], ["O", 0.9171, 0.7282, 0.7883], ["O", 0.639, 0.8007, 0.4651], ["Mg", 0.8947, 0.0853, 0.3865], ["O", 0.2961, 0.096, 0.6937], ["O", 0.697, 0.2888, 0.7797], ["O", 0.5501, 0.8555, 0.6878], ["Mg", 0.7335, 0.7573, 0.336], ["O", 0.8718, 0.302, 0.5036], ["Mg", 0.115, 0.2016, 0.8664], ["O", 0.5196, 0.6733, 0.386], ["O", 0.7243, 0.773, 0.6251], ["O", 0.4871, 0.3695, 0.7421], ["Mg", 0.2563, 0.5023, 0.6482], ["O", 0.2283, 0.3618, 0.496], ["Mg", 0.1886, 0.6588, 0.3808], ["Mg", 0.518, 0.6187, 0.264], ["O", 0.5183, 0.6372, 0.7568], ["Si", 0.846, 0.1548, 0.512], ["H", 0.0839, 0.6361, 0.2441], ["H", 0.3019, 0.5671, 0.2104], ["H", 0.9371, 0.6058, 0.2348], ["H", 0.3576, 0.4096, 0.2438], ["H", 0.965, 0.9811, 0.9084], ["H", 0.593, 0.2522, 0.8989], ["H", 0.3059, 0.1539, 0.8726], ["H", 0.8837, 0.6818, 0.9289]]}, "definitions": "The barrier for holes is the channel's valence edge less the insulator's, and that for electrons is the insulator's conduction edge less the channel's. By our own rule, the glass's valence edge passes over one filled level for every 20 anions, which in oxides usually puts it 0.2 to 0.7 eV under the highest, and with nitrogen can put it further. Its conduction edge passes over up to as many empty levels that are spread over fewer than ten atoms.", "run_times": ["r²SCAN and HSE06 on the channel in our DFT code, 2 runs (3 to 12 atoms): 24 to 45 s each on 16 vCPUs (AMD EPYC, Intel Xeon).", "melt, quench and vibrations of the glass with PET-MAD, 6 runs (120 atoms): 3,242 to 4,259 s each on 4 vCPUs (AMD EPYC).", "r²SCAN relaxation of the glass in our DFT code, 6 runs (120 atoms): 161 to 710 s each on 16 vCPUs (Intel Xeon).", "levels of the glass in our DFT code, once with HSE06 and twice with dielectric-dependent PBE0, 6 runs (120 atoms): 285 to 844 s each on 16 vCPUs (AMD EPYC, Intel Xeon).", "melt and quench of the film with PET-MAD, 16 runs (157 atoms): 1,236 to 3,500 s each on 4 vCPUs (AMD EPYC, Intel Xeon).", "relaxation of the sheet on the film with PET-MAD and D3, 16 runs (193 atoms): 312 to 792 s each on 4 vCPUs (AMD EPYC, Intel Xeon).", "r²SCAN+rVV10 relaxation of the stack in our DFT code, 16 runs (193 atoms): 72 to 167 s each on 16 vCPUs (AMD EPYC, Intel Xeon)."]}